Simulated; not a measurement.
{"material": "amorphous Nb₃₄Zr₃₀Y₂₀Sc₁₆ oxide", "nominal_atomic_percent": {"Nb": 11.37, "O": 66.56, "Sc": 5.35, "Y": 6.69, "Zr": 10.03}, "how_its_cells_were_made": "The learned potential PET-MAD-S 1.6 cooled 6 melts of about 100 atoms (starting temperature 3700 to 4300 K) at 86 to 240 K/ps, with its pressure corrected to DFT's, to 45% of their starting temperature, and then to 300 K in a few ps. VASP, in r²SCAN+rVV10 without spin, then relaxed each glass's atoms and volume at 0 K. Springs kept the hot anions from pairing. So fast a quench leaves more disorder than a real glass has, and the composition may really crystallise or unmix.", "cell": "Number 6 of 6. One cell's values scatter about the glass's.", "atoms_in_the_cell": {"Nb": 11, "O": 64, "Sc": 5, "Y": 6, "Zr": 10}, "structure": {"method": "A learned potential's quench, last relaxed in r²SCAN+rVV10 by our DFT code.", "cubic_cell_side_angstrom": 10.694, "positions_angstrom": {"Nb": [[6.03, 0.54, 1.72], [3.99, 0.81, 7.98], [2.95, 5.09, 8.84], [9.35, 9.67, 2.54], [1.01, 3.43, 6.99], [1.24, 6.12, 5.42], [6.87, 2.32, 6.74], [3.55, 5.66, 2.38], [5.3, 3.37, 10.08], [8.79, 3.29, 1.24], [8.53, 7.26, 5.43]], "O": [[4.96, 4.93, 8.88], [8.45, 6.59, 7.24], [10.52, 7.51, 6.1], [9.69, 2.3, 10.57], [2.21, 9.44, 0.13], [5.15, 2.07, 0.85], [7.07, 3.67, 10.6], [8.22, 9.08, 6.47], [0.25, 2.06, 5.78], [4.73, 9.58, 1.48], [7.44, 3.89, 2.54], [0.07, 5.09, 6.87], [0.08, 9.99, 6.61], [6.58, 0.04, 10.64], [3.19, 2.31, 4.3], [7.46, 6.56, 2.42], [4.26, 0.82, 2.67], [4.8, 9.22, 4.21], [8.03, 9.21, 9.07], [9.74, 10.39, 0.8], [9.41, 8.27, 3.9], [5.78, 7.44, 0.67], [2.62, 0.97, 9.16], [2.82, 3.02, 7.33], [0.1, 2.26, 8.24], [7.84, 1.49, 1.55], [1.55, 4.06, 5.16], [6.79, 7.44, 4.8], [2.26, 7.79, 5.58], [9.71, 7.89, 1.32], [10.31, 10.21, 9.11], [4.7, 9.91, 8.76], [7.42, 9.62, 2.37], [3.29, 3.52, 10.15], [3.06, 5.77, 4.39], [9.89, 2.99, 2.75], [9.82, 0.38, 3.65], [0.78, 9.35, 2.35], [5.42, 2.11, 8.67], [8.33, 1.4, 5.77], [5.62, 7.66, 7.45], [2.27, 10.66, 4.0], [5.09, 6.52, 3.36], [9.3, 5.09, 0.77], [7.54, 6.05, 9.5], [2.35, 4.19, 2.21], [5.46, 5.29, 5.87], [1.12, 4.41, 9.09], [8.06, 1.19, 8.23], [4.83, 4.03, 3.57], [5.92, 0.27, 6.62], [2.86, 6.71, 9.58], [8.7, 5.63, 4.51], [3.25, 0.17, 6.43], [0.53, 6.31, 3.76], [5.02, 2.4, 6.09], [6.39, 1.0, 3.66], [3.03, 7.23, 1.66], [10.53, 7.44, 9.3], [7.39, 3.83, 7.66], [7.17, 3.37, 5.07], [4.86, 4.86, 1.06], [2.84, 5.52, 6.97], [1.95, 1.47, 1.58]], "Sc": [[8.08, 2.06, 3.83], [6.85, 5.77, 0.63], [9.5, 6.35, 2.54], [6.53, 5.77, 7.77], [3.83, 2.78, 2.3]], "Y": [[4.44, 7.34, 5.48], [1.05, 2.14, 3.71], [1.34, 2.34, 10.23], [0.85, 9.19, 4.76], [9.57, 5.46, 8.98], [4.12, 8.37, 10.34]], "Zr": [[4.45, 0.52, 4.76], [9.82, 0.94, 7.07], [3.77, 3.97, 5.43], [6.62, 5.11, 4.01], [8.44, 0.47, 10.09], [2.64, 10.29, 2.03], [9.73, 8.64, 7.85], [0.29, 8.89, 0.07], [6.56, 9.4, 7.71], [5.95, 8.16, 2.59]]}}, "density": {"method": "The volume that VASP's r²SCAN+rVV10 gave after the learned potential's quench.", "known_error": "It was 4% from the measured density (root mean square) in 45 oxide glasses and dense films.", "g_per_cm3": 5.05}, "thermal_conductivity": {"method": "Calculated by the harmonic theory of Allen and Feldman, in r²SCAN+rVV10 without spin, by our plane-wave PAW DFT code. That relaxed the cell's atoms again at its volume, to 0.003 eV/Å, and found its force constants by perturbation theory, at 500 eV and Γ. They were interpolated to 4×4×4 wavevectors, with the long-ranged forces of the Born charges. A mode's diffusivity sums its couplings to the others by the heat flux, and we gave that sum's delta function a Gaussian's standard deviation of 1.2 meV, which is four spacings of the lower half of the modes. The modes have Bose–Einstein statistics, and the structure is frozen at every temperature. Anharmonicity, the long free paths of sound waves, any electrons' heat and a film's interfaces are left out.", "known_error": "It usually reads low, and it failed its check on films. For about 55 bulk oxide glasses at room temperature, it gave a median 0.8 of the measured value, and 0.65 to 1.1 for eight in ten. About a quarter of those were measured as diffusivities, which we multiplied by our own heat capacities. For 19 oxide and nitride films the median was 0.8 too, but that range was 0.5 to 1.6, and it predicted the changes between one laboratory's films no better than assuming none. In–Zn and In–Ga–Zn oxides read 0.45 to 0.75, and no oxide of Hf or Zr could be checked. Other temperatures are nearly unchecked, and the cold values can be much lower still, as Si₃N₄'s was at 100 K.", "at_300_k_w_per_m_k": 0.958, "along_x_y_and_z_at_300_k_w_per_m_k": [0.896, 0.974, 1.0], "by_temperature_w_per_m_k": {"100 K": 0.464, "150 K": 0.656, "200 K": 0.793, "250 K": 0.889, "300 K": 0.958, "400 K": 1.04, "500 K": 1.09, "600 K": 1.12}}, "dielectric_response": {"method": "Perturbation theory in r²SCAN+rVV10 by our DFT code, on a shifted 2×2×2 mesh, with the ions' part from the harmonic modes at Γ. One soft mode can dominate that part in a cell.", "known_error": "These weren't themselves checked against measurements. In 356 oxide cells both constants were a median 2% above those of a method in VASP, whose static constant erred by about 25% against measured oxides. That one was 1.6 to 1.8 times too high for five of nine films with much La or Zr, and only 0.4 to 0.6 of the four highest measured constants, those of Nb₂O₅, SrTa₂O₆, LaLuO₃ and a bismuth borate.", "electronic_dielectric_constant": 4.61, "static_dielectric_constant": 25.9, "mean_born_charges_e": {"Nb": 5.8, "O": -2.48, "Sc": 3.8, "Y": 4.24, "Zr": 5.07}}, "notes_on_the_results": {"remarks": ["1 of the 6 melts showed Bragg peaks at first, and ended amorphous only when cooled again, faster."]}, "run_times": ["r²SCAN+rVV10 relaxation, perturbation theory with a field and Allen–Feldman sums in our DFT code (96 atoms): 472 s on 16 vCPUs (AMD EPYC)."]}